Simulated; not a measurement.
{"formula": "C8H34Al2N6O16P4", "space_group": "P-1", "property": "band gap under pressure", "method": {"name": "r²SCAN+rVV10, from cells of slightly less and more volume with the shape and atoms relaxed, at 0 K", "program": "dft", "known_error": "In our tests of r²SCAN on nine mostly stiff crystals without moments, the gap's dE/d ln V was on average 1.0 eV from the measured one and its dE/dP 7 meV per GPa, though a soft crystal's error per GPa can be many times that."}, "notes": ["Its molecules, chains or layers are only weakly bound to one another, so the modulus, and any slope per GPa, is rough.", "The remaining notes are on the crystal's structure and ground state.", "The gap in r²SCAN+rVV10 is typically 20 to 30% too narrow, by our tests."], "structure": {"cell": {"a": 8.529, "b": 8.926, "c": 9.163, "alpha": 97.94, "beta": 116.45, "gamma": 99.35}, "sites": [["N", "2i", 0.0535, 0.2362, 0.0335], ["N", "2i", 0.2035, 0.083, 0.478], ["N", "2i", 0.2311, 0.643, 0.4546], ["H", "2i", -0.0018, 0.4492, 0.0959], ["H", "2i", 0.017, 0.1154, 0.6504], ["H", "2i", 0.0336, 0.3364, 0.244], ["H", "2i", 0.0796, 0.8255, 0.0317], ["H", "2i", 0.075, 0.934, 0.6565], ["H", "2i", 0.0906, 0.2716, 0.9468], ["H", "2i", 0.0981, 0.6463, 0.3782], ["H", "2i", 0.128, 0.1593, 0.0909], ["H", "2i", 0.2282, 0.0672, 0.3752], ["H", "2i", 0.2213, 0.2025, 0.5222], ["H", "2i", 0.2255, 0.546, 0.5072], ["H", "2i", 0.2945, 0.0374, 0.5699], ["H", "2i", 0.2722, 0.7021, 0.2586], ["H", "2i", 0.299, 0.7446, 0.5505], ["H", "2i", 0.3364, 0.4657, 0.1678], ["H", "2i", 0.357, 0.3951, 0.3435], ["H", "2i", 0.4653, 0.6772, 0.4262], ["Al", "2i", 0.4703, 0.7448, 0.001], ["C", "2i", 0.0136, 0.0024, 0.4239], ["C", "2i", 0.0823, 0.3751, 0.1602], ["C", "2i", 0.2821, 0.461, 0.2555], ["C", "2i", 0.3199, 0.6289, 0.3474], ["P", "2i", 0.2541, 0.4193, 0.7553], ["P", "2i", 0.3911, 0.0253, 0.1598], ["O", "2i", 0.1058, 0.36, 0.7978], ["O", "2i", 0.1908, 0.381, 0.5676], ["O", "2i", 0.2364, 0.0354, 0.1986], ["O", "2i", 0.3253, 0.5999, 0.8201], ["O", "2i", 0.3459, 0.8517, 0.0625], ["O", "2i", 0.3777, 0.1288, 0.0329], ["O", "2i", 0.4152, 0.3447, 0.8404], ["O", "2i", 0.4219, 0.9279, 0.6894]], "relaxed_in": "r²SCAN+rVV10", "starting_structure": "a measured one from the Crystallography Open Database"}, "values": {"gap_slope_with_pressure_meV_per_GPa": 142, "gap_slope_with_log_volume_eV": -4.67, "least_direct_gap_slope_with_log_volume_eV": -4.66, "hydrostatic_bulk_modulus_GPa": 33.0}, "ground_state": {"method": "r²SCAN+rVV10", "program": "dft", "energy_above_hull_meV_per_atom": 52, "band_gap_eV": 5.89, "magnetic_order": "none"}, "notes_on_the_results": {"notes": ["With 2% less and more volume (steps of 0.02 in ln V), and the shape and atoms relaxed, the pressure changes by +0.70 and −0.62 GPa, which is a bulk modulus of 33.0 GPa. Each 1% of volume changes a by 0.49%, b by 0.16% and c by 0.31%, and the angles too.", "The r²SCAN+rVV10 gap changes by +94 meV when squeezed and by −93 meV when stretched, so dE/d ln V is −4.67 eV and dE/dP is 141.6 meV per GPa.", "The least direct gap changes by +94 meV when squeezed and by −92 meV when stretched, so its dE/d ln V is −4.66 eV and its dE/dP is 141.1 meV per GPa."]}, "run_times": {"this_property": ["r²SCAN+rVV10 relaxation in a fixed cell, 9 runs (70 atoms, 72 k-points): from 63 s (5 steps) to 3.3 min (7 steps) on 16 vCPUs, summing to 19 min.", "r²SCAN+rVV10 single point with band energies, 3 runs (70 atoms, 3×3×3 k-mesh): from 19 s to 33 s (both of those: bands at 53 k-points) on 16 vCPUs, summing to 73 s.", "Together these used 5.3 vCPU-hours."]}}